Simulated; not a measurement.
{"series": "Fe in place of Si at the dislocations of Si", "what_changes": "the dislocation", "about": "These values are gathered from the members' own records, and the series may have further members that aren't given here. A pair of members is compared in the methods that have both. The methods disagree on it if two put it in opposite orders, each by more than any stated margin, and it's otherwise too close to tell if one is within that margin. Signs are counted likewise. A percentage is null where the mean size is within the margin. Agreement between methods doesn't show that they're right.", "quantities": [{"quantity": "the binding energy at the best place found, with the Fermi level at mid-gap unless a note says otherwise, in eV (positive for attraction)", "methods_and_checks": ["Plane-wave PAW DFT, on periodic arrays of dislocations 1 to 4 nm apart. r²SCAN relaxed the structures, and the other methods are single points. This kind of calculation missed its small check against measurements. In Si, r²SCAN binds neutral O 44% and neutral B 90% more strongly than measured, and neutral Au 53% more weakly, though measurements average over sites. A weaker check of sites, mostly against images of nitride alloys, passed with 9 of 10: in eight cases in GaN, AlN and diamond (four from one experiment) r²SCAN puts the solute on the observed side of the core, as its size alone would, and in GaN it picks the dislocation that gathers more Al, but not the one that gathers more Mg. Binding energies in other hosts, and the charge levels, are unchecked."], "members": [{"member": "30° Shockley partial", "note": "Its charge is −1 at the core and −1 in the perfect crystal.", "r²SCAN": 0.83, "HSE06": 0.85, "dielectric-dependent r²SCAN hybrid": 0.79}, {"member": "90° Shockley partial (double period)", "note": "Its charge is −1 at the core and −1 in the perfect crystal.", "r²SCAN": 0.95, "HSE06": 1.0, "dielectric-dependent r²SCAN hybrid": 0.92}, {"member": "90° Shockley partial (single period)", "note": "Its charge is 0 at the core and −1 in the perfect crystal. Its record lists doubts.", "r²SCAN": 1.36, "HSE06": 1.3, "dielectric-dependent r²SCAN hybrid": 1.25}, {"member": "Frank partial of interstitial type", "note": "Its charge is −1 at the core and −1 in the perfect crystal.", "r²SCAN": 1.73, "HSE06": 1.82, "dielectric-dependent r²SCAN hybrid": 1.73}, {"member": "Frank partial of vacancy type", "note": "Its charge is 0 at the core and −1 in the perfect crystal. The main value in HSE06 and the dielectric-dependent r²SCAN hybrid is for another structure at the core, which was relaxed with 4 μB, while r²SCAN's has 2. Its record lists other doubts.", "r²SCAN": 1.86, "HSE06": 2.0, "dielectric-dependent r²SCAN hybrid": 1.85}, {"member": "perfect 60° dislocation (glide set)", "note": "Its charge is 0 at the core and −1 in the perfect crystal. In r²SCAN the clean cell would itself take up charge at that Fermi level, so the neutral line isn't the true reference there.", "r²SCAN": 1.54, "HSE06": 1.44, "dielectric-dependent r²SCAN hybrid": 1.43}, {"member": "Lomer edge dislocation", "note": "Its charge is −1 at the core and −1 in the perfect crystal. Its record lists doubts.", "r²SCAN": 0.86, "HSE06": 1.08, "dielectric-dependent r²SCAN hybrid": 0.97}, {"member": "perfect screw dislocation (glide set)", "note": "Its charge is 0 at the core and −1 in the perfect crystal.", "r²SCAN": 1.35, "HSE06": 1.29, "dielectric-dependent r²SCAN hybrid": 1.26}], "agreement": {"margin": 0.03, "all methods": {"on_each_member's_sign": {"agree": 8, "disagree": 0}, "on_each_pair's_order": {"agree": 25, "disagree": 1, "too_close_to_tell": 2}}, "HSE06 against r²SCAN": {"on_each_member's_sign": {"agree": 8, "disagree": 0}, "on_each_pair's_order": {"agree": 25, "disagree": 1, "too_close_to_tell": 2}, "mean_difference": 0.0375, "mean_absolute_difference_as_percent_of_the_mean_size": 7.1, "mean_absolute_difference_in_changes_between_members_as_percent_of_their_mean_size": 27.9}, "dielectric-dependent r²SCAN hybrid against r²SCAN": {"on_each_member's_sign": {"agree": 8, "disagree": 0}, "on_each_pair's_order": {"agree": 25, "disagree": 1, "too_close_to_tell": 2}, "mean_difference": -0.035, "mean_absolute_difference_as_percent_of_the_mean_size": 4.8, "mean_absolute_difference_in_changes_between_members_as_percent_of_their_mean_size": 17.5}}}]}